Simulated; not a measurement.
{"material": "amorphous Al₀.₈Hf₀.₂O₁.₆ on monolayer WS₂", "family": "amorphous insulators on monolayer channels", "design": {"channel": "WS2", "host": "Al", "guest": "Hf", "share": 0.2, "nitrogen": 0}, "what": "one cell of amorphous Al₀.₈Hf₀.₂O₁.₆", "formula": "Al36Hf9O72", "method": "Quenched from the melt with the learned potential PET-MAD, which also gave the vibrations, and relaxed with its cell in r²SCAN (our DFT code). The gap with vibrations is from one snapshot, so its difference from the gap at rest is noisy. A gap is at Γ. It passes over one filled level for every 20 anions, and up to as many empty ones that are spread over fewer than ten atoms. Our DFT code is version 0.2.0, and VASP is version 6.6.1, in our patched build r10. PET-MAD gives forces in two ways, as the gradient of its energy and by a quicker direct prediction, which needn't agree with it. This cell was quenched with the gradient, and the glasses in the method's own check against measurements with the direct forces. The optical permittivity is from r²SCAN in VASP.", "check_against_measurements": {"summary": "This method failed its check, against 20 barriers for holes by photoemission on MoS₂ and WS₂ of one or more layers. A change of insulator was 1.31 eV off (root mean square), where 0.5 was allowed and predicting no change gives 1.28. The values were 1.0 eV off, and the worst, one each of TiO₂ and ZnO, 2.5 eV. Three changes of channel on silica were 0.95 eV off, against 0.57. Six conduction edges by internal photoemission were from 0.4 eV too low to 1.4 eV too high. These figures are from before hydrogen was tethered to the anions in the melt. The channel's gap, which the barrier for electrons subtracts, is unchecked, as are the density, the permittivity and the bonds.", "properties": {}}, "caveats": ["By our own rule, a cell is partly crystallised if its cations' strongest Bragg peak is over half a perfect crystal's. Glassy ones have 0.15 to 0.4 of it, and some lie between.", "The hybrid's gaps of these glasses can miss those of real films by about 2 eV either way. Silica's is 9.9 eV against a measured 8.9 (Afanas'ev and Stesmans, 2000)."], "quench_ps": 14.1, "partly_crystallised": false, "density_g_cm3": 4.592, "optical_permittivity_zz": 3.061, "gap_ev": {"r2scan": 4.687, "hse06": 5.753, "dielectric_dependent_pbe0": 7.261, "dielectric_dependent_pbe0_with_vibrations": 7.062}, "cations": {"Al": {"anions_around": 4.528, "median_bond_angstrom": 1.801}, "Hf": {"anions_around": 6.778, "median_bond_angstrom": 2.123}}, "largest_force_left_ev_angstrom": 0.031, "structure_from_learned_potential": {"lattice_angstrom": [[11.071, 0.0, 0.0], [0.0, 11.071, 0.0], [0.0, 0.0, 11.071]], "sites_fractional": [["Al", 0.9625, 0.3036, 0.3034], ["O", 0.4689, 0.6116, 0.0557], ["Al", 0.5945, 0.3749, 0.1277], ["O", 0.0707, 0.0315, 0.4088], ["O", 0.7417, 0.3747, 0.6217], ["O", 0.8263, 0.9992, 0.4726], ["O", 0.2128, 0.5948, 0.9681], ["Al", 0.8835, 0.0529, 0.1025], ["O", 0.4982, 0.3669, 0.7268], ["Al", 0.2186, 0.6238, 0.2712], ["O", 0.4551, 0.5664, 0.4129], ["O", 0.895, 0.3926, 0.1912], ["O", 0.7275, 0.7661, 0.603], ["O", 0.8933, 0.9578, 0.9657], ["Al", 0.1143, 0.893, 0.6803], ["O", 0.0543, 0.5349, 0.818], ["O", 0.9055, 0.1285, 0.255], ["O", 0.6256, 0.158, 0.8773], ["O", 0.2231, 0.6165, 0.4336], ["O", 0.4668, 0.8956, 0.0083], ["O", 0.7078, 0.7595, 0.9705], ["O", 0.0267, 0.4171, 0.4027], ["O", 0.85, 0.1889, 0.0279], ["O", 0.3383, 0.7169, 0.2227], ["O", 0.09, 0.213, 0.804], ["Al", 0.4369, 0.405, 0.3889], ["Hf", 0.1748, 0.219, 0.9762], ["O", 0.2376, 0.9861, 0.2618], ["Al", 0.6197, 0.0688, 0.2157], ["Al", 0.6089, 0.0626, 0.7613], ["Hf", 0.3656, 0.8875, 0.1694], ["O", 0.5075, 0.9646, 0.2656], ["Al", 0.3592, 0.9612, 0.8998], ["O", 0.9895, 0.9224, 0.1847], ["O", 0.0006, 0.3736, 0.6338], ["O", 0.8997, 0.7669, 0.8027], ["Al", 0.7311, 0.8158, 0.1174], ["Al", 0.8267, 0.5385, 0.165], ["O", 0.738, 0.9757, 0.1521], ["O", 0.0759, 0.6898, 0.2881], ["O", 0.0529, 0.357, 0.9823], ["Al", 0.5417, 0.7479, 0.9892], ["Al", 0.3353, 0.3884, 0.7395], ["O", 0.2607, 0.5106, 0.6619], ["Al", 0.877, 0.4135, 0.5129], ["O", 0.0379, 0.5919, 0.5669], ["O", 0.0732, 0.9479, 0.8288], ["O", 0.1277, 0.8372, 0.5112], ["Al", 0.5392, 0.1225, 0.481], ["O", 0.4763, 0.9722, 0.7675], ["Al", 0.7712, 0.6912, 0.4605], ["O", 0.8428, 0.5781, 0.7041], ["O", 0.0434, 0.7354, 0.0448], ["Al", 0.0223, 0.3611, 0.8003], ["Al", 0.5383, 0.8672, 0.3968], ["Al", 0.9723, 0.9256, 0.4834], ["Al", 0.98, 0.7645, 0.1914], ["Al", 0.2136, 0.1497, 0.723], ["Al", 0.8888, 0.3575, 0.0193], ["O", 0.7421, 0.9661, 0.7402], ["O", 0.8323, 0.708, 0.1902], ["Al", 0.0789, 0.0692, 0.2491], ["Al", 0.9024, 0.9303, 0.8021], ["Al", 0.7339, 0.9265, 0.5832], ["O", 0.6534, 0.1271, 0.3605], ["O", 0.4731, 0.4216, 0.2317], ["O", 0.5243, 0.3048, 0.474], ["O", 0.3993, 0.5331, 0.8447], ["O", 0.2215, 0.4918, 0.1888], ["O", 0.6038, 0.1534, 0.6272], ["O", 0.8074, 0.5413, 0.4432], ["O", 0.2106, 0.0162, 0.6336], ["O", 0.1196, 0.74, 0.7263], ["O", 0.915, 0.7765, 0.4373], ["O", 0.2815, 0.3688, 0.3957], ["O", 0.7207, 0.3706, 0.0246], ["O", 0.5499, 0.7402, 0.8217], ["Al", 0.6977, 0.215, 0.9966], ["O", 0.9599, 0.9335, 0.6436], ["Hf", 0.0767, 0.9131, 0.0012], ["Hf", 0.5296, 0.6174, 0.2392], ["Hf", 0.1487, 0.4304, 0.5357], ["O", 0.3163, 0.8191, 0.8289], ["O", 0.2574, 0.2827, 0.6434], ["Hf", 0.2534, 0.9781, 0.4494], ["Hf", 0.3353, 0.4647, 0.0273], ["O", 0.3834, 0.8287, 0.4284], ["O", 0.6315, 0.7373, 0.3779], ["O", 0.2543, 0.9321, 0.031], ["O", 0.1061, 0.2349, 0.267], ["O", 0.8577, 0.2739, 0.428], ["O", 0.5823, 0.7716, 0.1562], ["O", 0.0744, 0.0909, 0.0766], ["O", 0.5898, 0.9553, 0.5162], ["O", 0.3846, 0.7132, 0.6379], ["Al", 0.3625, 0.6756, 0.4886], ["Al", 0.5974, 0.3125, 0.615], ["O", 0.9054, 0.5365, 0.025], ["O", 0.3876, 0.0887, 0.4576], ["Hf", 0.7304, 0.7032, 0.7879], ["O", 0.2749, 0.3541, 0.8851], ["Al", 0.223, 0.34, 0.2484], ["O", 0.6679, 0.5267, 0.8274], ["Al", 0.8105, 0.1307, 0.3865], ["Al", 0.0653, 0.6972, 0.4534], ["Al", 0.535, 0.4542, 0.8597], ["Al", 0.9882, 0.6438, 0.7143], ["O", 0.6064, 0.2026, 0.1329], ["O", 0.6718, 0.5166, 0.1945], ["O", 0.2836, 0.2905, 0.108], ["O", 0.2858, 0.1026, 0.8644], ["Al", 0.784, 0.4435, 0.7568], ["Hf", 0.258, 0.6441, 0.7931], ["O", 0.4997, 0.3832, 0.9956], ["Al", 0.4472, 0.8191, 0.735], ["Al", 0.0502, 0.5802, 0.9764], ["O", 0.8707, 0.3552, 0.8483]]}, "structure_after_r2scan": {"lattice_angstrom": [[11.245, 0.026, 0.163], [0.026, 10.775, 0.167], [0.163, 0.167, 11.136]], "sites_fractional": [["Al", 0.9646, 0.3112, 0.3025], ["O", 0.4665, 0.6147, 0.0575], ["Al", 0.592, 0.3761, 0.1243], ["O", 0.0683, 0.0352, 0.4083], ["O", 0.7431, 0.3689, 0.6256], ["O", 0.8224, 0.0022, 0.479], ["O", 0.2107, 0.5905, 0.9613], ["Al", 0.887, 0.049, 0.1061], ["O", 0.4951, 0.3648, 0.7217], ["Al", 0.2193, 0.6268, 0.2735], ["O", 0.4499, 0.5626, 0.4153], ["O", 0.8923, 0.3966, 0.1902], ["O", 0.7261, 0.7639, 0.6034], ["O", 0.8946, 0.9527, 0.9693], ["Al", 0.1111, 0.896, 0.68], ["O", 0.0586, 0.5234, 0.8126], ["O", 0.9062, 0.1267, 0.255], ["O", 0.6386, 0.1702, 0.8707], ["O", 0.2214, 0.6147, 0.4346], ["O", 0.4664, 0.9015, 0.0092], ["O", 0.7086, 0.7585, 0.9682], ["O", 0.0326, 0.4208, 0.4], ["O", 0.8511, 0.1883, 0.0305], ["O", 0.3403, 0.7198, 0.2254], ["O", 0.0908, 0.217, 0.8121], ["Al", 0.4333, 0.3993, 0.3887], ["Hf", 0.1757, 0.2267, 0.9794], ["O", 0.2374, 0.994, 0.2617], ["Al", 0.6216, 0.0664, 0.2187], ["Al", 0.6116, 0.0655, 0.7662], ["Hf", 0.3651, 0.8942, 0.1708], ["O", 0.5064, 0.9641, 0.2669], ["Al", 0.3582, 0.9606, 0.902], ["O", 0.9898, 0.9189, 0.1835], ["O", 0.9983, 0.3654, 0.6262], ["O", 0.8999, 0.7653, 0.8004], ["Al", 0.7341, 0.815, 0.1118], ["Al", 0.818, 0.5386, 0.1523], ["O", 0.74, 0.9746, 0.1542], ["O", 0.0781, 0.6934, 0.2916], ["O", 0.0556, 0.3702, 0.9979], ["Al", 0.5442, 0.7514, 0.9895], ["Al", 0.3352, 0.3883, 0.7339], ["O", 0.2702, 0.5164, 0.6505], ["Al", 0.8775, 0.4114, 0.5147], ["O", 0.0396, 0.5925, 0.5708], ["O", 0.0723, 0.9493, 0.8291], ["O", 0.1256, 0.8388, 0.514], ["Al", 0.5379, 0.1212, 0.4827], ["O", 0.4775, 0.9796, 0.7727], ["Al", 0.7698, 0.6939, 0.4605], ["O", 0.8477, 0.5727, 0.7097], ["O", 0.046, 0.7253, 0.0476], ["Al", 0.0185, 0.3595, 0.7861], ["Al", 0.5315, 0.865, 0.4009], ["Al", 0.9688, 0.9314, 0.4882], ["Al", 0.9796, 0.7566, 0.1911], ["Al", 0.2102, 0.148, 0.7282], ["Al", 0.8884, 0.3578, 0.0196], ["O", 0.7394, 0.9617, 0.7428], ["O", 0.8322, 0.7049, 0.1877], ["Al", 0.0767, 0.0697, 0.2479], ["Al", 0.9032, 0.9313, 0.805], ["Al", 0.7248, 0.9283, 0.5858], ["O", 0.6541, 0.1267, 0.3599], ["O", 0.472, 0.4182, 0.2325], ["O", 0.5249, 0.3036, 0.4755], ["O", 0.4024, 0.5382, 0.8419], ["O", 0.2252, 0.4961, 0.1887], ["O", 0.6069, 0.1493, 0.6249], ["O", 0.8089, 0.5418, 0.4483], ["O", 0.2098, 0.0191, 0.6331], ["O", 0.1201, 0.7395, 0.7291], ["O", 0.9149, 0.7799, 0.4404], ["O", 0.28, 0.3622, 0.3939], ["O", 0.7223, 0.3737, 0.0256], ["O", 0.5538, 0.7448, 0.8227], ["Al", 0.702, 0.2149, 0.9969], ["O", 0.962, 0.9432, 0.6468], ["Hf", 0.0785, 0.9083, 0.0008], ["Hf", 0.5268, 0.6183, 0.241], ["Hf", 0.1496, 0.432, 0.5316], ["O", 0.3198, 0.8196, 0.8291], ["O", 0.2527, 0.2847, 0.6447], ["Hf", 0.2516, 0.9813, 0.4485], ["Hf", 0.3391, 0.4702, 0.0256], ["O", 0.3771, 0.827, 0.4289], ["O", 0.6298, 0.7365, 0.38], ["O", 0.2526, 0.9252, 0.0337], ["O", 0.1035, 0.2386, 0.2613], ["O", 0.8593, 0.2757, 0.4259], ["O", 0.5863, 0.7716, 0.1535], ["O", 0.0752, 0.0906, 0.075], ["O", 0.5829, 0.9505, 0.5191], ["O", 0.3903, 0.7195, 0.6386], ["Al", 0.3568, 0.6689, 0.4967], ["Al", 0.5992, 0.3125, 0.6124], ["O", 0.8978, 0.5378, 0.0126], ["O", 0.3892, 0.088, 0.4566], ["Hf", 0.7323, 0.7021, 0.7883], ["O", 0.2789, 0.3565, 0.8829], ["Al", 0.2238, 0.3399, 0.2476], ["O", 0.6648, 0.521, 0.8229], ["Al", 0.8085, 0.1327, 0.3839], ["Al", 0.0626, 0.7005, 0.4541], ["Al", 0.5315, 0.4496, 0.8524], ["Al", 0.9897, 0.642, 0.7182], ["O", 0.6052, 0.2, 0.1296], ["O", 0.6668, 0.5164, 0.192], ["O", 0.2854, 0.2907, 0.1077], ["O", 0.2823, 0.1028, 0.8662], ["Al", 0.7827, 0.4355, 0.7598], ["Hf", 0.2609, 0.6458, 0.7888], ["O", 0.5006, 0.3829, 0.9937], ["Al", 0.452, 0.8235, 0.735], ["Al", 0.0528, 0.5547, 0.976], ["O", 0.8753, 0.3493, 0.8496]]}, "run_times": ["r²SCAN and HSE06 on the channel in our DFT code, 2 runs (3 to 12 atoms): 22 to 28 s each on 16 vCPUs (AMD EPYC, Intel Xeon).", "melt and quench of the film with PET-MAD, 16 runs (142 atoms): 1,001 to 2,588 s each on 4 vCPUs (AMD EPYC, Intel Xeon).", "relaxation of the sheet on the film with PET-MAD and D3, 16 runs (178 atoms): 310 to 1,304 s each on 4 vCPUs (AMD EPYC, Intel Xeon).", "r²SCAN+rVV10 relaxation of the stack in our DFT code, 16 runs (178 atoms): 63 to 173 s each on 16 vCPUs (AMD EPYC, Intel Xeon).", "melt, quench and vibrations of the glass with PET-MAD, on its energy's gradient, 6 runs (117 atoms): 4,605 to 6,360 s each on 4 vCPUs (AMD EPYC).", "r²SCAN relaxation of the glass in our DFT code, 6 runs (117 atoms): 74 to 332 s each on 16 vCPUs (AMD EPYC).", "levels of the glass in our DFT code, once with HSE06 and twice with dielectric-dependent PBE0, 6 runs (117 atoms): 200 to 386 s each on 16 vCPUs (AMD EPYC)."]}